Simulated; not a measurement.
{"formula": "PbSe2", "space_group": "I4/mcm", "property": "Seebeck coefficient against doping and temperature", "of": {"carriers": "electrons"}, "method": {"name": "Boltzmann equation at a constant relaxation time, on r²SCAN's bands with spin–orbit coupling and without rVV10", "program": "The DFT code and BoltzTraP2 26.3.1", "known_error": "In our tests on six undoped semimetals at 300 K, it had the wrong sign in four, and missed the measured coefficients by 9 to 177 μV/K. In later tests with the DFT code on ScAs and WSi₂, whose bands overlap by over 1 eV, it had the right signs, and missed their small coefficients by up to 7 μV/K. Our only test on a doped crystal whose bands overlap by over 0.1 eV in r²SCAN was Cu₃SbSe₄, which is really a semiconductor, and there it missed measured coefficients by up to 340 μV/K."}, "notes": ["BoltzTraP2 interpolated the bands from 412 k-points that symmetry leaves distinct, and misses further points near the edges by about 1 meV.", "Each mass is that of one parabolic band with as many electrons and the same conductivity or Seebeck coefficient. Those are of the electrons alone, and count the undoped crystal's own among them.", "The values without an axis are for grains of all orientations side by side.", "While one sign of carrier conducts, the coefficient depends on how the relaxation time changes with energy, and not on its length. The second set of values has scattering in proportion to the density of states, which in doped crystals missed measurements by more, nearly always falling short, and sometimes had the wrong sign. Among undoped semimetals it had the measured sign in CoSi, NbP, NbAs, TaAs and ScAs, but on r²SCAN's bands not in Fe₂VAl.", "Doping only moves the Fermi level in the static crystal's bands, which is crude at 10²¹ per cm³. Phonon drag and polarons are left out, and whether the crystal can be so doped or so heated isn't calculated."], "caution": "Some of these results are doubtful; see the notes after them.", "structure": {"cell": {"a": 6.445, "c": 7.728}, "sites": [["Pb", "4a", 0, 0, 0.25], ["Se", "8h", 0.1303, 0.6303, 0]], "relaxed_in": "r²SCAN+rVV10", "starting_structure": "a calculated one from the Materials Project"}, "values": {"net_doping_per_cm3": [1e+18, 1e+19, 1e+20, 1e+21], "seebeck_coefficient_microvolt_per_K": {"300 K": [-28, -34, -42, -16], "600 K": [-25, -33, -68, -34], "900 K": [-22, -28, -69, -52]}, "seebeck_coefficient_with_scattering_by_density_of_states_microvolt_per_K": {"300 K": [-54, -48, -18, 26], "600 K": [-62, -60, -34, 39], "900 K": [-57, -56, -41, 38]}, "seebeck_coefficient_by_axis_microvolt_per_K": {"a": {"300 K": [-26, -35, -43, -15], "600 K": [-15, -25, -68, -33], "900 K": [-8, -15, -64, -52]}, "c": {"300 K": [-32, -33, -39, -20], "600 K": [-51, -54, -68, -36], "900 K": [-65, -67, -84, -52]}}, "conductivity_over_relaxation_time_1e18_per_ohm_m_s": {"300 K": [7.9, 8.3, 17, 69], "600 K": [11, 12, 17, 67], "900 K": [16, 16, 20, 64]}, "conductivity_over_relaxation_time_by_axis_1e18_per_ohm_m_s": {"a": {"300 K": [8.1, 8.5, 18, 73], "600 K": [12, 12, 19, 71], "900 K": [18, 18, 21, 69]}, "c": {"300 K": [7.5, 7.9, 14, 60], "600 K": [9.4, 9.7, 15, 58], "900 K": [12, 12, 16, 55]}}, "undoped_seebeck_coefficient_microvolt_per_K": {"300 K": -27, "600 K": -24, "900 K": -22}, "undoped_seebeck_coefficient_with_scattering_by_density_of_states_microvolt_per_K": {"300 K": -55, "600 K": -62, "900 K": -57}, "undoped_seebeck_coefficient_by_axis_microvolt_per_K": {"a": {"300 K": -25, "600 K": -14, "900 K": -7}, "c": {"300 K": -31, "600 K": -50, "900 K": -64}}, "undoped_conductivity_over_relaxation_time_1e18_per_ohm_m_s": {"300 K": 7.9, "600 K": 11, "900 K": 16}, "undoped_conductivity_over_relaxation_time_by_axis_1e18_per_ohm_m_s": {"a": {"300 K": 8.0, "600 K": 12, "900 K": 18}, "c": {"300 K": 7.5, "600 K": 9.3, "900 K": 12}}, "undoped_carriers_of_each_sign_per_cm3": {"300 K": 2.5e+19, "600 K": 4.3e+19, "900 K": 7.1e+19}, "fermi_level_above_the_conduction_band_bottom_eV": {"300 K": [0.1, 0.11, 0.23, 0.63], "600 K": [0.12, 0.13, 0.22, 0.61], "900 K": [0.14, 0.14, 0.21, 0.59]}, "conductivity_mass_in_electron_masses": {"300 K": [0.13, 0.14, 0.17, 0.41], "600 K": [0.16, 0.16, 0.18, 0.42], "900 K": [0.19, 0.19, 0.21, 0.44]}, "seebeck_mass_in_electron_masses": {"300 K": [0.29, 0.29, 0.33, 0.53], "600 K": [0.32, 0.32, 0.34, 0.56], "900 K": [0.35, 0.35, 0.37, 0.59]}, "highest_power_factor_over_relaxation_time_1e10_W_per_m_K2_s": {"300 K": 3.0, "600 K": 9.8, "900 K": 18}, "doping_at_that_power_factor_per_cm3": {"300 K": 1e+20, "600 K": 2e+20, "900 K": 4e+20}, "seebeck_coefficient_at_that_power_factor_microvolt_per_K": {"300 K": -38, "600 K": -61, "900 K": -68}, "overlap_of_these_bands_eV": 0.22}, "ground_state": {"method": "r²SCAN+rVV10", "program": "dft", "energy_above_hull_meV_per_atom": 30, "magnetic_order": "none"}, "notes_on_the_results": {"notes": ["The undoped crystal's own electrons and holes change the coefficient by 10 μV/K or more up to 10¹⁹ per cm³ at 300 K, up to 10²⁰ at 600 K and up to 10²⁰ at 900 K, and the second set's often at heavier doping and lower temperature too. Those values hang on the overlap, and on giving electrons and holes the same relaxation time. r²SCAN can close a real gap. HSE06 gives these bands no gap.", "The bands have an overlap of 0.22 eV, against a gap or overlap of under 0.05 eV without spin–orbit coupling. A narrow gap or an overlap can change much with the method, and these results with it.", "Within 0.3 eV of their bottom, the conduction bands have minima at a point near k = (0.77, 0.23, 0) (4 valleys). Here k is in the reciprocal axes of the conventional cell. Valleys with a barrier of under 15 meV between them count as one.", "If the real crystal has a gap, even HSE06 may leave it too narrow or closed, since the structure was relaxed without one, which can move the bonds that set it.", "The undoped values hang on the overlap, and the coefficient above all on the assumption that electrons and holes have the same relaxation time.", "The highest power factor is sought among the dopings of 10¹⁷ to 10²¹ per cm³ that give the coefficient the carriers' own sign, and leave the Fermi level within 0.5 eV of the overlap. At 300, 600 and 900 K its coefficient is under 100 μV/K in size, so the carriers' own conduction of heat would leave a poor thermoelectric.", "The remaining notes are on the crystal's structure and ground state.", "The ground state's bands, in r²SCAN+rVV10, touch or overlap only slightly, and that functional can close a real gap."]}, "run_times": {"this_property": ["r²SCAN single point, 3 runs (6 atoms): from 5 s (75 k-points) to 10 s (576 k-points) on 4 vCPUs (AMD EPYC), summing to 21 s.", "r²SCAN single point with band energies, 3 runs (6 atoms, 128 k-points): from 8 s (bands at 28 k-points) to 11 s (bands at 95 k-points) on 4 vCPUs (AMD EPYC), summing to 27 s.", "r²SCAN single point with band energies (6 atoms, 128 k-points, bands at 427 k-points): 12 s on 16 vCPUs (AMD EPYC).", "r²SCAN+SOC single point with band energies, 4 runs (6 atoms, 5×5×5 k-mesh): from 7 s (bands at 36 k-points) to 19 s (bands at 169 k-points) on 16 vCPUs (AMD EPYC), summing to 57 s.", "BoltzTraP2, band interpolation and Boltzmann transport (6 atoms, 5 bands, 412 irreducible k-points): 13 s on 4 vCPUs (AMD EPYC).", "BoltzTraP2, band interpolation and search for valleys (6 atoms, 5 bands, 412 irreducible k-points): 12 s on 4 vCPUs (AMD EPYC).", "Together these used 23 vCPU-minutes."]}}